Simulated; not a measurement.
{"formula": "BaScPt2Zn", "space_group": "I-4m2", "property": "optical response and colour of a metal", "method": {"name": "r²SCAN", "program": "dft", "known_error": "In our tests on 21 metals, its reflectance near 633 nm missed the measured one by 4 percentage points in the median, but by 19 to 28 in copper, TiN and AuAl₂, and in an earlier test by 38 in VN."}, "notes": ["The spectrum is that of independent particles, without local fields or spin–orbit coupling. The free electrons' damping isn't calculated, but taken as 0.1 eV. The transitions between bands are smeared by 0.1 eV, and their lifetimes, which would smooth peaks and dips, are left out.", "A reflectance is a flat surface's at normal incidence, and the colour is that of its mirror reflection in daylight. They and ε are means over polarisations. The film is free-standing and has that mean ε, and the sunlight is AM1.5G. The sphere is far smaller than the wavelength, and a value for a range is a mean over photon energy. The dip is the lowest clear local minimum from 390 to 750 nm, and its place is only rough.", "The lowest plasmon is taken as the first energy at which ε₁ rises through zero with an ε₂ under 2, or under 5 if that zero is sharp. The strongest peak of energy loss can lie far higher."], "values": {"unscreened_plasma_energy_of_free_electrons_eV": 3.45, "least_unscreened_plasma_energy_over_polarisations_eV": 3.26, "polarisation_of_plasmon_and_onset": "along c", "lowest_plasmon_eV": 7.85, "interband_onset_eV": null, "reflectance_percent": {"450 nm": 40, "550 nm": 39, "633 nm": 53, "650 nm": 54}, "permittivity_at_633_nm": {"ε1": -3.1, "ε2": 13}, "dip_in_reflectance": {"wavelength_nm": 500, "reflectance_percent": 35}, "interband_ε2": {"0.5 eV": 49, "0.75 eV": 39, "1 eV": 33, "1.25 eV": 22, "1.5 eV": 18, "2 eV": 12, "3 eV": 13, "5 eV": 7.8}, "plasmonic_quality_−ε1/ε2_at_633_nm": 0.24, "colour_CIELAB": {"L*": 71, "a*": 12, "b*": 3, "C*": 12}, "sunlight_absorbed_by_an_opaque_piece_percent": 47, "daylight_through_a_10_nm_film_percent": 41, "width_of_hyperbolic_range_eV": 0.0, "absorption_of_a_small_sphere_in_water_um2_per_um3": {"400 to 700 nm": 19, "700 to 1350 nm": 6.9}, "mean_interband_ε2_from_800_to_2500_nm": 31}, "structure": {"cell": {"a": 4.304, "c": 12.024}, "sites": [["Ba", "2a", 0, 0, 0], ["Sc", "2c", 0, 0.5, 0.25], ["Pt", "4e", 0, 0, 0.3828], ["Zn", "2d", 0, 0.5, 0.75]], "relaxed_in": "r²SCAN", "starting_structure": "a calculated one from the Alexandria database"}, "ground_state": {"method": "r²SCAN", "program": "dft", "energy_above_hull_meV_per_atom": 60, "magnetic_order": "none"}, "notes_on_the_results": {"notes": ["The free electrons' plasma energy is 3.45 eV (3.3 across c and 3.8 along c). The plasmon is given for light polarised along c, where the crystal conducts best. That polarisation's ε₁ first rises through zero at 1.55 eV, but with an ε₂ of 21 that is too damped to count as a plasmon. The lowest zero that is sharp, or has little loss, is the plasmon at 7.85 eV. By axis, the lowest plasmons are: none under 8 eV (a zero at 2.24 eV is too damped) across c and 7.85 eV (a zero at 1.55 eV is too damped) along c.", "Up to 8 eV, the mean ε₂ of the transitions between bands has a local peak of 14 at 3.0 eV. For light polarised along c, the ε₂ of the transitions between bands is already over 1 at 0.3 eV, the lowest energy that is looked at, so no onset is given. A clear window, in which it stays under 1 just above the plasmon, is looked for only where the plasmon lies under 5 eV.", "Between 0.5 and 5 eV, a small sphere of it in water absorbs with its most prominent peak at 2.21 eV, where its cross-section for each volume is 23 μm² per μm³ and ε is −0.37 + 7.6i for the polarisation that absorbs most. By 5 eV that cross-section has risen further, to 73. The sphere's plasmon needs ε₁ near −3.5 and a small ε₂.", "From 3.33 eV to 4.27 eV, ε₁ is negative for one polarisation and positive for another, and that is the widest of several such stretches. But to count as hyperbolic it has to be larger in size than ε₂ in both, and no such range is 0.05 eV wide. Within that stretch it comes nearest at 3.60 eV, where ε is 3.9 + 9.5i across c and −7.7 + 12i along c."]}, "run_times": {"this_property": ["r²SCAN single point with independent-particle optics (5 atoms, 512 k-points, 89 bands, k·p interpolation between the k-points): 66 s on 4 vCPUs (AMD EPYC)."]}}